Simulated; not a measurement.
{"material": "amorphous Hf₀.₅Sc₀.₅O₁.₂₇N₀.₃₂ on GaN", "family": "amorphous insulators on GaN and silicon carbide", "design": {"channel": "GaN", "host": "Sc", "guest": "Hf", "share": 0.5, "nitrogen": 0.2}, "what": "one periodic stack of amorphous Hf₀.₅Sc₀.₅O₁.₂₇N₀.₃₂ and GaN(0001), with two interfaces", "formula": "Ga120Hf21Sc21H18N135O60", "method": "Quenched from the melt with the learned potential PET-MAD, and partly relaxed in r²SCAN with the channel's inner planes held. The barriers use this stack's line-up, HSE06 edges for the channel, and dielectric-dependent PBE0 edges for the vibrating glass. The channel is two mirrored halves, whose backs are capped with hydrogen and face each other across a gap.", "check_against_measurements": {"summary": "Barriers for holes were compared with 18 photoemission values from three groups, mostly of simple oxides on GaN. A change of insulator within one group's values was 0.63 eV off, against 1.03 eV for predicting no change, but among the metal oxides alone it was hardly better than predicting no change. Barriers for electrons failed the same check (1.6 eV off, no better than no change), and oxynitrides, the interface's own dipole and the other properties are unchecked.", "properties": {"barrier for holes": {"bar": "missed, with an error in a change of 0.63 eV, where 0.5 was allowed and predicting no change gives 1.03", "least_change_taken_as_resolved": "0.65 eV"}}, "failed": {"barrier for electrons": "an error in a change of 1.63 eV, against a bar of 0.50 and 1.60 for predicting no change"}}, "known_limit": "Against 12 measured cases on GaN and SiC, ten of this method's conduction edges were within about 0.8 eV, as often high as low. MgO's was about 3 eV too low, and that of an oxide of Al and Ti 1.5 eV too high. So a change in the barrier for electrons between insulators was no better than predicting none.", "caveats": ["By our own rule, a cell is partly crystallised if its cations' strongest Bragg peak is over half a perfect crystal's. Glassy ones have 0.15 to 0.4 of it, and some lie between.", "The hybrid's gaps of these glasses can miss those of real films by about 2 eV either way. Silica's is 9.9 eV against a measured 8.9 (Afanas'ev and Stesmans, 2000), and MgO's barriers on GaN are 2.3 eV for holes and 0.1 for electrons, against a measured 1.2 and 2.8 (Supardan and colleagues, 2019)."], "against_photoemission": "This very pair wasn't compared. In the check's HfO₂ on GaN, the barrier for holes is 0.31 eV above the median of 2 series of measurements (whose values span 1.3 eV). Nitrogen moves the valence edge, and this design may miss by another amount.", "quench_ps": 13.8, "partly_crystallised": false, "strongest_bragg_peak_of_the_cations": 0.466, "barriers_ev": {"electrons": 0.958, "holes": 0.601}, "r2scan_gap_at_one_k_point_ev": 2.226, "largest_force_left_ev_angstrom": 0.062, "structure_from_learned_potential": {"lattice_angstrom": [[9.567, 5.524, 0.0], [-9.567, 5.524, 0.0], [0.0, 0.0, 44.703]], "sites_fractional": [["Ga", 0.0006, 0.498, 0.6267], ["Ga", 0.1665, 0.8296, 0.6288], ["Ga", 0.9986, 0.996, 0.6296], ["Ga", 0.1658, 0.3286, 0.6279], ["Ga", 0.3329, 0.662, 0.6281], ["Ga", 0.3305, 0.1628, 0.6287], ["Ga", 0.4987, 0.4978, 0.6257], ["Ga", 0.6682, 0.834, 0.6278], ["Ga", 0.496, 0.9932, 0.6285], ["Ga", 0.6653, 0.3292, 0.6259], ["Ga", 0.8344, 0.6656, 0.6276], ["Ga", 0.8314, 0.1614, 0.6268], ["N", 0.1664, 0.6638, 0.6132], ["N", 0.3321, 0.9975, 0.6136], ["N", 0.165, 0.1622, 0.6135], ["N", 0.3307, 0.4953, 0.6125], ["N", 0.4993, 0.8298, 0.6131], ["N", 0.4981, 0.3287, 0.6131], ["N", 0.6675, 0.666, 0.6138], ["N", 0.8351, 0.9982, 0.6131], ["N", 0.6639, 0.1615, 0.6134], ["N", 0.8325, 0.497, 0.6133], ["N", 0.0007, 0.8316, 0.6135], ["N", 0.9987, 0.3301, 0.6135], ["Ga", 0.1672, 0.6669, 0.5696], ["Ga", 0.333, 0.9996, 0.57], ["Ga", 0.1663, 0.1658, 0.57], ["Ga", 0.3327, 0.4996, 0.5693], ["Ga", 0.5, 0.8331, 0.5698], ["Ga", 0.499, 0.332, 0.5693], ["Ga", 0.6672, 0.6672, 0.5697], ["Ga", 0.8341, 0.9997, 0.5696], ["Ga", 0.666, 0.1654, 0.5695], ["Ga", 0.8337, 0.5002, 0.5694], ["Ga", 0.0007, 0.8339, 0.57], ["Ga", 0.0002, 0.333, 0.5696], ["N", 0.0, 0.5, 0.5552], ["N", 0.1667, 0.8333, 0.5552], ["N", 0.0, 0.0, 0.5552], ["N", 0.1667, 0.3333, 0.5552], ["N", 0.3333, 0.6667, 0.5552], ["N", 0.3333, 0.1667, 0.5552], ["N", 0.5, 0.5, 0.5552], ["N", 0.6667, 0.8333, 0.5552], ["N", 0.5, 0.0, 0.5552], ["N", 0.6667, 0.3333, 0.5552], ["N", 0.8333, 0.6667, 0.5552], ["N", 0.8333, 0.1667, 0.5552], ["Ga", 0.0, 0.5, 0.5114], ["Ga", 0.1667, 0.8333, 0.5114], ["Ga", 0.0, 0.0, 0.5114], ["Ga", 0.1667, 0.3333, 0.5114], ["Ga", 0.3333, 0.6667, 0.5114], ["Ga", 0.3333, 0.1667, 0.5114], ["Ga", 0.5, 0.5, 0.5114], ["Ga", 0.6667, 0.8333, 0.5114], ["Ga", 0.5, 0.0, 0.5114], ["Ga", 0.6667, 0.3333, 0.5114], ["Ga", 0.8333, 0.6667, 0.5114], ["Ga", 0.8333, 0.1667, 0.5114], ["N", 0.1667, 0.6667, 0.4971], ["N", 0.3333, 1.0, 0.4971], ["N", 0.1667, 0.1667, 0.4971], ["N", 0.3333, 0.5, 0.4971], ["N", 0.5, 0.8333, 0.4971], ["N", 0.5, 0.3333, 0.4971], ["N", 0.6667, 0.6667, 0.4971], ["N", 0.8333, 1.0, 0.4971], ["N", 0.6667, 0.1667, 0.4971], ["N", 0.8333, 0.5, 0.4971], ["N", 0.0, 0.8333, 0.4971], ["N", 1.0, 0.3333, 0.4971], ["Ga", 0.1667, 0.6667, 0.4533], ["Ga", 0.3333, 1.0, 0.4533], ["Ga", 0.1667, 0.1667, 0.4533], ["Ga", 0.3333, 0.5, 0.4533], ["Ga", 0.5, 0.8333, 0.4533], ["Ga", 0.5, 0.3333, 0.4533], ["Ga", 0.6667, 0.6667, 0.4533], ["Ga", 0.8333, 1.0, 0.4533], ["Ga", 0.6667, 0.1667, 0.4533], ["Ga", 0.8333, 0.5, 0.4533], ["Ga", 0.0, 0.8333, 0.4533], ["Ga", 1.0, 0.3333, 0.4533], ["N", 0.0, 0.5, 0.439], ["N", 0.1667, 0.8333, 0.439], ["N", 0.0, 0.0, 0.439], ["N", 0.1667, 0.3333, 0.439], ["N", 0.3333, 0.6667, 0.439], ["N", 0.3333, 0.1667, 0.439], ["N", 0.5, 0.5, 0.439], ["N", 0.6667, 0.8333, 0.439], ["N", 0.5, 0.0, 0.439], ["N", 0.6667, 0.3333, 0.439], ["N", 0.8333, 0.6667, 0.439], ["N", 0.8333, 0.1667, 0.439], ["Ga", 0.0, 0.5, 0.3952], ["Ga", 0.1667, 0.8333, 0.3952], ["Ga", 0.0, 0.0, 0.3952], ["Ga", 0.1667, 0.3333, 0.3952], ["Ga", 0.3333, 0.6667, 0.3952], ["Ga", 0.3333, 0.1667, 0.3952], ["Ga", 0.5, 0.5, 0.3952], ["Ga", 0.6667, 0.8333, 0.3952], ["Ga", 0.5, 0.0, 0.3952], ["Ga", 0.6667, 0.3333, 0.3952], ["Ga", 0.8333, 0.6667, 0.3952], ["Ga", 0.8333, 0.1667, 0.3952], ["N", 0.1667, 0.6667, 0.3809], ["N", 0.3333, 1.0, 0.3809], ["N", 0.1667, 0.1667, 0.3809], ["N", 0.3333, 0.5, 0.3809], ["N", 0.5, 0.8333, 0.3809], ["N", 0.5, 0.3333, 0.3809], ["N", 0.6667, 0.6667, 0.3809], ["N", 0.8333, 1.0, 0.3809], ["N", 0.6667, 0.1667, 0.3809], ["N", 0.8333, 0.5, 0.3809], ["N", 0.0, 0.8333, 0.3809], ["N", 1.0, 0.3333, 0.3809], ["H", 0.3333, 1.0, 0.3581], ["H", 0.1667, 0.1667, 0.3581], ["H", 0.3333, 0.5, 0.3581], ["H", 0.5, 0.8333, 0.3581], ["H", 0.6667, 0.6667, 0.3581], ["H", 0.6667, 0.1667, 0.3581], ["H", 0.8333, 0.5, 0.3581], ["H", 0.0, 0.8333, 0.3581], ["H", 1.0, 0.3333, 0.3581], ["Ga", 0.9997, 0.5014, 0.0016], ["Ga", 0.1628, 0.8366, 0.9997], ["Ga", 0.0031, 0.0059, 0.0013], ["Ga", 0.1644, 0.3354, 0.0006], ["Ga", 0.3262, 0.6639, 0.9972], ["Ga", 0.3363, 0.1749, 0.9985], ["Ga", 0.4972, 0.5076, 0.9987], ["Ga", 0.6645, 0.8338, 0.0065], ["Ga", 0.4985, 0.0057, 0.9978], ["Ga", 0.6659, 0.3401, 0.9994], ["Ga", 0.8335, 0.6716, 0.0008], ["Ga", 0.8332, 0.1724, 0.9974], ["N", 0.1666, 0.6716, 0.0141], ["N", 0.3311, 0.0028, 0.0131], ["N", 0.1694, 0.1711, 0.0146], ["N", 0.3295, 0.5034, 0.0145], ["N", 0.4953, 0.8344, 0.0118], ["N", 0.5019, 0.342, 0.0141], ["N", 0.6669, 0.6696, 0.0158], ["N", 0.8319, 0.004, 0.0137], ["N", 0.666, 0.1712, 0.0131], ["N", 0.8324, 0.5039, 0.0143], ["N", 0.9988, 0.8375, 0.0149], ["N", 0.9982, 0.3341, 0.015], ["Ga", 0.1672, 0.6673, 0.0578], ["Ga", 0.3327, 0.0005, 0.0572], ["Ga", 0.1683, 0.168, 0.0581], ["Ga", 0.3332, 0.5005, 0.0578], ["Ga", 0.4972, 0.8333, 0.0578], ["Ga", 0.5003, 0.3343, 0.0576], ["Ga", 0.6664, 0.6654, 0.0592], ["Ga", 0.8349, 0.0026, 0.0584], ["Ga", 0.6669, 0.1675, 0.0571], ["Ga", 0.8328, 0.4999, 0.0581], ["Ga", 0.0002, 0.8336, 0.0584], ["Ga", 0.0001, 0.3334, 0.0582], ["N", 0.0, 0.5, 0.0724], ["N", 0.1667, 0.8333, 0.0724], ["N", 0.0, 0.0, 0.0724], ["N", 0.1667, 0.3333, 0.0724], ["N", 0.3333, 0.6667, 0.0724], ["N", 0.3333, 0.1667, 0.0724], ["N", 0.5, 0.5, 0.0724], ["N", 0.6667, 0.8333, 0.0724], ["N", 0.5, 0.0, 0.0724], ["N", 0.6667, 0.3333, 0.0724], ["N", 0.8333, 0.6667, 0.0724], ["N", 0.8333, 0.1667, 0.0724], ["Ga", 0.0, 0.5, 0.1162], ["Ga", 0.1667, 0.8333, 0.1162], ["Ga", 0.0, 0.0, 0.1162], ["Ga", 0.1667, 0.3333, 0.1162], ["Ga", 0.3333, 0.6667, 0.1162], ["Ga", 0.3333, 0.1667, 0.1162], ["Ga", 0.5, 0.5, 0.1162], ["Ga", 0.6667, 0.8333, 0.1162], ["Ga", 0.5, 0.0, 0.1162], ["Ga", 0.6667, 0.3333, 0.1162], ["Ga", 0.8333, 0.6667, 0.1162], ["Ga", 0.8333, 0.1667, 0.1162], ["N", 0.1667, 0.6667, 0.1305], ["N", 0.3333, 1.0, 0.1305], ["N", 0.1667, 0.1667, 0.1305], ["N", 0.3333, 0.5, 0.1305], ["N", 0.5, 0.8333, 0.1305], ["N", 0.5, 0.3333, 0.1305], ["N", 0.6667, 0.6667, 0.1305], ["N", 0.8333, 1.0, 0.1305], ["N", 0.6667, 0.1667, 0.1305], ["N", 0.8333, 0.5, 0.1305], ["N", 0.0, 0.8333, 0.1305], ["N", 1.0, 0.3333, 0.1305], ["Ga", 0.1667, 0.6667, 0.1743], ["Ga", 0.3333, 1.0, 0.1743], ["Ga", 0.1667, 0.1667, 0.1743], ["Ga", 0.3333, 0.5, 0.1743], ["Ga", 0.5, 0.8333, 0.1743], ["Ga", 0.5, 0.3333, 0.1743], ["Ga", 0.6667, 0.6667, 0.1743], ["Ga", 0.8333, 1.0, 0.1743], ["Ga", 0.6667, 0.1667, 0.1743], ["Ga", 0.8333, 0.5, 0.1743], ["Ga", 0.0, 0.8333, 0.1743], ["Ga", 1.0, 0.3333, 0.1743], ["N", 0.0, 0.5, 0.1886], ["N", 0.1667, 0.8333, 0.1886], ["N", 0.0, 0.0, 0.1886], ["N", 0.1667, 0.3333, 0.1886], ["N", 0.3333, 0.6667, 0.1886], ["N", 0.3333, 0.1667, 0.1886], ["N", 0.5, 0.5, 0.1886], ["N", 0.6667, 0.8333, 0.1886], ["N", 0.5, 0.0, 0.1886], ["N", 0.6667, 0.3333, 0.1886], ["N", 0.8333, 0.6667, 0.1886], ["N", 0.8333, 0.1667, 0.1886], ["Ga", 0.0, 0.5, 0.2324], ["Ga", 0.1667, 0.8333, 0.2324], ["Ga", 0.0, 0.0, 0.2324], ["Ga", 0.1667, 0.3333, 0.2324], ["Ga", 0.3333, 0.6667, 0.2324], ["Ga", 0.3333, 0.1667, 0.2324], ["Ga", 0.5, 0.5, 0.2324], ["Ga", 0.6667, 0.8333, 0.2324], ["Ga", 0.5, 0.0, 0.2324], ["Ga", 0.6667, 0.3333, 0.2324], ["Ga", 0.8333, 0.6667, 0.2324], ["Ga", 0.8333, 0.1667, 0.2324], ["N", 0.1667, 0.6667, 0.2467], ["N", 0.3333, 1.0, 0.2467], ["N", 0.1667, 0.1667, 0.2467], ["N", 0.3333, 0.5, 0.2467], ["N", 0.5, 0.8333, 0.2467], ["N", 0.5, 0.3333, 0.2467], ["N", 0.6667, 0.6667, 0.2467], ["N", 0.8333, 1.0, 0.2467], ["N", 0.6667, 0.1667, 0.2467], ["N", 0.8333, 0.5, 0.2467], ["N", 0.0, 0.8333, 0.2467], ["N", 1.0, 0.3333, 0.2467], ["H", 0.3333, 1.0, 0.2695], ["H", 0.1667, 0.1667, 0.2695], ["H", 0.3333, 0.5, 0.2695], ["H", 0.5, 0.8333, 0.2695], ["H", 0.6667, 0.6667, 0.2695], ["H", 0.6667, 0.1667, 0.2695], ["H", 0.8333, 0.5, 0.2695], ["H", 0.0, 0.8333, 0.2695], ["H", 1.0, 0.3333, 0.2695], ["Sc", 0.9869, 0.4097, 0.8073], ["O", 0.2151, 0.0747, 0.8524], ["O", 0.9362, 0.4595, 0.8501], ["N", 0.3339, 0.653, 0.6702], ["Hf", 0.7206, 0.2215, 0.7591], ["Sc", 0.8981, 0.5969, 0.7633], ["O", 0.2454, 0.6049, 0.8359], ["O", 0.2826, 0.6377, 0.9557], ["Sc", 0.8187, 0.963, 0.7014], ["N", 0.3276, 0.1621, 0.6727], ["N", 0.8579, 0.1935, 0.9559], ["O", 0.959, 0.7814, 0.7841], ["O", 0.9099, 0.8825, 0.7283], ["N", 0.1738, 0.4271, 0.7865], ["Hf", 0.3244, 0.2512, 0.8794], ["O", 0.5456, 0.199, 0.781], ["O", 0.6817, 0.4936, 0.7198], ["O", 0.2465, 0.0461, 0.7858], ["N", 0.1572, 0.3176, 0.6708], ["Hf", 0.0052, 0.169, 0.9338], ["O", 0.0835, 0.7676, 0.8444], ["O", 0.823, 0.6845, 0.9595], ["O", 0.0325, 0.098, 0.7888], ["O", 0.9496, 0.2437, 0.8361], ["O", 0.8411, 0.896, 0.8398], ["O", 0.1788, 0.9506, 0.7244], ["N", 0.443, 0.6266, 0.7719], ["Hf", 0.1473, 0.153, 0.6938], ["N", 0.4927, 0.988, 0.6713], ["Hf", 0.0652, 0.9597, 0.7602], ["Sc", 0.958, 0.8434, 0.9343], ["O", 0.9068, 0.9831, 0.9088], ["O", 0.8105, 0.4058, 0.7834], ["N", 0.5046, 0.5525, 0.9584], ["Sc", 0.7844, 0.2402, 0.8635], ["O", 0.6553, 0.0154, 0.7263], ["O", 0.9984, 0.4926, 0.6698], ["Hf", 0.849, 0.3466, 0.9321], ["O", 0.4828, 0.3466, 0.8479], ["O", 0.1247, 0.8137, 0.958], ["O", 0.0515, 0.8095, 0.8994], ["O", 0.6754, 0.3571, 0.9555], ["O", 0.6396, 0.2356, 0.8351], ["Sc", 0.1718, 0.6593, 0.6932], ["Hf", 0.3881, 0.7255, 0.8727], ["Hf", 0.5083, 0.3463, 0.6942], ["O", 0.0146, 0.0172, 0.9599], ["N", 0.1717, 0.8254, 0.6714], ["Hf", 0.2581, 0.6158, 0.76], ["O", 0.3934, 0.3355, 0.7922], ["O", 0.0871, 0.6167, 0.7832], ["O", 0.2781, 0.7854, 0.9006], ["N", 0.7525, 0.5692, 0.8388], ["O", 0.6762, 0.8555, 0.6689], ["O", 0.572, 0.8209, 0.8917], ["Hf", 0.9215, 0.624, 0.869], ["O", 0.6819, 0.2521, 0.9029], ["Sc", 0.9977, 0.8169, 0.6943], ["Sc", 0.8317, 0.4983, 0.6934], ["Sc", 0.6592, 0.1514, 0.6916], ["N", 0.4055, 0.3986, 0.7246], ["Sc", 0.6497, 0.539, 0.9368], ["O", 0.9862, 0.6412, 0.7213], ["O", 0.1552, 0.4669, 0.7239], ["Sc", 0.1126, 0.3745, 0.8708], ["O", 0.813, 0.3168, 0.719], ["O", 0.6665, 0.3297, 0.6688], ["O", 0.4819, 0.4153, 0.9042], ["O", 0.2406, 0.3318, 0.8447], ["N", 0.992, 0.9874, 0.6724], ["Sc", 0.3849, 0.2057, 0.7587], ["Hf", 0.0817, 0.2684, 0.7577], ["O", 0.9013, 0.2383, 0.7748], ["Sc", 0.7863, 0.737, 0.8087], ["Hf", 0.5646, 0.5715, 0.7454], ["Hf", 0.5034, 0.1719, 0.934], ["O", 0.9936, 0.5021, 0.9603], ["O", 0.1742, 0.2654, 0.9018], ["Hf", 0.5684, 0.8536, 0.7628], ["O", 0.1839, 0.1688, 0.741], ["N", 0.7541, 0.6781, 0.8961], ["Hf", 0.23, 0.7592, 0.8158], ["O", 0.6858, 0.0331, 0.844], ["O", 0.9428, 0.2786, 0.8995], ["Sc", 0.3555, 0.4983, 0.8118], ["O", 0.502, 0.026, 0.957], ["O", 0.3596, 0.1007, 0.8993], ["N", 0.3741, 0.8987, 0.8475], ["O", 0.6892, 0.5659, 0.7785], ["Sc", 0.987, 0.3212, 0.6919], ["O", 0.2719, 0.5414, 0.8948], ["O", 0.6652, 0.0475, 0.7859], ["Sc", 0.5007, 0.8173, 0.6915], ["Hf", 0.5331, 0.0382, 0.8191], ["Sc", 0.3252, 0.483, 0.9357], ["Hf", 0.3315, 0.9972, 0.6929], ["Sc", 0.2148, 0.1721, 0.8149], ["O", 0.4847, 0.4793, 0.6669], ["Hf", 0.5927, 0.5382, 0.8668], ["O", 0.7258, 0.8565, 0.7855], ["O", 0.5027, 0.6313, 0.8459], ["O", 0.3746, 0.2015, 0.9585], ["Sc", 0.62, 0.382, 0.8112], ["Sc", 0.8325, 0.049, 0.8126], ["O", 0.4966, 0.1727, 0.7202], ["Hf", 0.2325, 0.9195, 0.8755], ["O", 0.1652, 0.3278, 0.9589], ["O", 0.8242, 0.1637, 0.6689], ["N", 0.3915, 0.8375, 0.7863], ["O", 0.9749, 0.1653, 0.7176], ["Hf", 0.7606, 0.8596, 0.8814], ["O", 0.6027, 0.7514, 0.7244], ["O", 0.9597, 0.5422, 0.9074], ["Hf", 0.1371, 0.671, 0.9339], ["O", 0.8491, 0.6586, 0.6688], ["O", 0.3355, 0.7624, 0.7243], ["Sc", 0.3252, 0.4832, 0.6908]]}, "structure_after_r2scan": {"lattice_angstrom": [[9.567, 5.524, 0.0], [-9.567, 5.524, 0.0], [0.0, 0.0, 44.703]], "sites_fractional": [["Ga", 0.0015, 0.498, 0.627], ["Ga", 0.1669, 0.8293, 0.6289], ["Ga", 0.9977, 0.9947, 0.6296], ["Ga", 0.166, 0.3286, 0.628], ["Ga", 0.3337, 0.662, 0.6283], ["Ga", 0.331, 0.1636, 0.6287], ["Ga", 0.499, 0.4977, 0.6256], ["Ga", 0.6688, 0.8343, 0.6282], ["Ga", 0.4972, 0.9936, 0.629], ["Ga", 0.666, 0.3297, 0.6261], ["Ga", 0.8351, 0.6653, 0.6278], ["Ga", 0.8317, 0.1619, 0.6271], ["N", 0.1671, 0.6635, 0.6133], ["N", 0.3331, 0.998, 0.6139], ["N", 0.1647, 0.1617, 0.6136], ["N", 0.3312, 0.4952, 0.6126], ["N", 0.5002, 0.8301, 0.6134], ["N", 0.4992, 0.3292, 0.6132], ["N", 0.6682, 0.6662, 0.614], ["N", 0.8349, 0.9985, 0.6133], ["N", 0.6646, 0.1621, 0.6136], ["N", 0.8336, 0.4971, 0.6135], ["N", 0.0009, 0.831, 0.6136], ["N", 0.999, 0.3302, 0.6136], ["Ga", 0.1672, 0.6669, 0.5698], ["Ga", 0.3333, 0.9998, 0.5702], ["Ga", 0.1663, 0.1657, 0.5701], ["Ga", 0.3324, 0.4995, 0.5694], ["Ga", 0.5, 0.8331, 0.57], ["Ga", 0.4992, 0.332, 0.5694], ["Ga", 0.6674, 0.6674, 0.5698], ["Ga", 0.8341, 0.9997, 0.5698], ["Ga", 0.6659, 0.1653, 0.5697], ["Ga", 0.8337, 0.5001, 0.5695], ["Ga", 0.0007, 0.8338, 0.5701], ["Ga", 0.0002, 0.333, 0.5697], ["N", 0.0, 0.5, 0.5552], ["N", 0.1667, 0.8333, 0.5552], ["N", 0.0, 0.0, 0.5552], ["N", 0.1667, 0.3333, 0.5552], ["N", 0.3333, 0.6667, 0.5552], ["N", 0.3333, 0.1667, 0.5552], ["N", 0.5, 0.5, 0.5552], ["N", 0.6667, 0.8333, 0.5552], ["N", 0.5, 0.0, 0.5552], ["N", 0.6667, 0.3333, 0.5552], ["N", 0.8333, 0.6667, 0.5552], ["N", 0.8333, 0.1667, 0.5552], ["Ga", 0.0, 0.5, 0.5114], ["Ga", 0.1667, 0.8333, 0.5114], ["Ga", 0.0, 0.0, 0.5114], ["Ga", 0.1667, 0.3333, 0.5114], ["Ga", 0.3333, 0.6667, 0.5114], ["Ga", 0.3333, 0.1667, 0.5114], ["Ga", 0.5, 0.5, 0.5114], ["Ga", 0.6667, 0.8333, 0.5114], ["Ga", 0.5, 0.0, 0.5114], ["Ga", 0.6667, 0.3333, 0.5114], ["Ga", 0.8333, 0.6667, 0.5114], ["Ga", 0.8333, 0.1667, 0.5114], ["N", 0.1667, 0.6667, 0.4971], ["N", 0.3333, 1.0, 0.4971], ["N", 0.1667, 0.1667, 0.4971], ["N", 0.3333, 0.5, 0.4971], ["N", 0.5, 0.8333, 0.4971], ["N", 0.5, 0.3333, 0.4971], ["N", 0.6667, 0.6667, 0.4971], ["N", 0.8333, 1.0, 0.4971], ["N", 0.6667, 0.1667, 0.4971], ["N", 0.8333, 0.5, 0.4971], ["N", 0.0, 0.8333, 0.4971], ["N", 1.0, 0.3333, 0.4971], ["Ga", 0.1667, 0.6667, 0.4533], ["Ga", 0.3333, 1.0, 0.4533], ["Ga", 0.1667, 0.1667, 0.4533], ["Ga", 0.3333, 0.5, 0.4533], ["Ga", 0.5, 0.8333, 0.4533], ["Ga", 0.5, 0.3333, 0.4533], ["Ga", 0.6667, 0.6667, 0.4533], ["Ga", 0.8333, 1.0, 0.4533], ["Ga", 0.6667, 0.1667, 0.4533], ["Ga", 0.8333, 0.5, 0.4533], ["Ga", 0.0, 0.8333, 0.4533], ["Ga", 1.0, 0.3333, 0.4533], ["N", 0.0, 0.5, 0.439], ["N", 0.1667, 0.8333, 0.439], ["N", 0.0, 0.0, 0.439], ["N", 0.1667, 0.3333, 0.439], ["N", 0.3333, 0.6667, 0.439], ["N", 0.3333, 0.1667, 0.439], ["N", 0.5, 0.5, 0.439], ["N", 0.6667, 0.8333, 0.439], ["N", 0.5, 0.0, 0.439], ["N", 0.6667, 0.3333, 0.439], ["N", 0.8333, 0.6667, 0.439], ["N", 0.8333, 0.1667, 0.439], ["Ga", 0.0, 0.5, 0.3952], ["Ga", 0.1667, 0.8333, 0.3952], ["Ga", 0.0, 0.0, 0.3952], ["Ga", 0.1667, 0.3333, 0.3952], ["Ga", 0.3333, 0.6667, 0.3952], ["Ga", 0.3333, 0.1667, 0.3952], ["Ga", 0.5, 0.5, 0.3952], ["Ga", 0.6667, 0.8333, 0.3952], ["Ga", 0.5, 0.0, 0.3952], ["Ga", 0.6667, 0.3333, 0.3952], ["Ga", 0.8333, 0.6667, 0.3952], ["Ga", 0.8333, 0.1667, 0.3952], ["N", 0.1667, 0.6667, 0.3809], ["N", 0.3333, 1.0, 0.3809], ["N", 0.1667, 0.1667, 0.3809], ["N", 0.3333, 0.5, 0.3809], ["N", 0.5, 0.8333, 0.3809], ["N", 0.5, 0.3333, 0.3809], ["N", 0.6667, 0.6667, 0.3809], ["N", 0.8333, 1.0, 0.3809], ["N", 0.6667, 0.1667, 0.3809], ["N", 0.8333, 0.5, 0.3809], ["N", 0.0, 0.8333, 0.3809], ["N", 1.0, 0.3333, 0.3809], ["H", 0.3333, 1.0, 0.3581], ["H", 0.1667, 0.1667, 0.3581], ["H", 0.3333, 0.5, 0.3581], ["H", 0.5, 0.8333, 0.3581], ["H", 0.6667, 0.6667, 0.3581], ["H", 0.6667, 0.1667, 0.3581], ["H", 0.8333, 0.5, 0.3581], ["H", 0.0, 0.8333, 0.3581], ["H", 1.0, 0.3333, 0.3581], ["Ga", 0.0012, 0.5012, 0.0017], ["Ga", 0.1641, 0.8358, 0.9996], ["Ga", 0.0035, 0.0041, 0.0003], ["Ga", 0.1658, 0.3345, 0.0006], ["Ga", 0.3269, 0.6625, 0.9973], ["Ga", 0.3381, 0.1735, 0.9985], ["Ga", 0.4986, 0.5066, 0.9991], ["Ga", 0.6655, 0.833, 0.0059], ["Ga", 0.5001, 0.0046, 0.998], ["Ga", 0.6674, 0.3395, 0.9994], ["Ga", 0.8353, 0.6717, 0.0006], ["Ga", 0.8352, 0.1725, 0.9972], ["N", 0.1678, 0.671, 0.0143], ["N", 0.3328, 0.002, 0.0132], ["N", 0.17, 0.1693, 0.0142], ["N", 0.3306, 0.5025, 0.0146], ["N", 0.4963, 0.8332, 0.012], ["N", 0.5032, 0.3409, 0.0142], ["N", 0.6686, 0.6695, 0.0158], ["N", 0.8331, 0.0033, 0.0135], ["N", 0.6675, 0.1709, 0.0132], ["N", 0.8337, 0.5037, 0.0143], ["N", 0.0003, 0.8373, 0.0148], ["N", 0.0002, 0.3342, 0.0151], ["Ga", 0.1672, 0.6675, 0.0577], ["Ga", 0.333, 0.0005, 0.0572], ["Ga", 0.1681, 0.1675, 0.0578], ["Ga", 0.3328, 0.5004, 0.0578], ["Ga", 0.4972, 0.833, 0.0577], ["Ga", 0.5005, 0.3343, 0.0576], ["Ga", 0.6667, 0.6654, 0.059], ["Ga", 0.8349, 0.0023, 0.0581], ["Ga", 0.6672, 0.1677, 0.0571], ["Ga", 0.8329, 0.5, 0.058], ["Ga", 0.0003, 0.8338, 0.0581], ["Ga", 0.0002, 0.3332, 0.0581], ["N", 0.0, 0.5, 0.0724], ["N", 0.1667, 0.8333, 0.0724], ["N", 0.0, 0.0, 0.0724], ["N", 0.1667, 0.3333, 0.0724], ["N", 0.3333, 0.6667, 0.0724], ["N", 0.3333, 0.1667, 0.0724], ["N", 0.5, 0.5, 0.0724], ["N", 0.6667, 0.8333, 0.0724], ["N", 0.5, 0.0, 0.0724], ["N", 0.6667, 0.3333, 0.0724], ["N", 0.8333, 0.6667, 0.0724], ["N", 0.8333, 0.1667, 0.0724], ["Ga", 0.0, 0.5, 0.1162], ["Ga", 0.1667, 0.8333, 0.1162], ["Ga", 0.0, 0.0, 0.1162], ["Ga", 0.1667, 0.3333, 0.1162], ["Ga", 0.3333, 0.6667, 0.1162], ["Ga", 0.3333, 0.1667, 0.1162], ["Ga", 0.5, 0.5, 0.1162], ["Ga", 0.6667, 0.8333, 0.1162], ["Ga", 0.5, 0.0, 0.1162], ["Ga", 0.6667, 0.3333, 0.1162], ["Ga", 0.8333, 0.6667, 0.1162], ["Ga", 0.8333, 0.1667, 0.1162], ["N", 0.1667, 0.6667, 0.1305], ["N", 0.3333, 1.0, 0.1305], ["N", 0.1667, 0.1667, 0.1305], ["N", 0.3333, 0.5, 0.1305], ["N", 0.5, 0.8333, 0.1305], ["N", 0.5, 0.3333, 0.1305], ["N", 0.6667, 0.6667, 0.1305], ["N", 0.8333, 1.0, 0.1305], ["N", 0.6667, 0.1667, 0.1305], ["N", 0.8333, 0.5, 0.1305], ["N", 0.0, 0.8333, 0.1305], ["N", 1.0, 0.3333, 0.1305], ["Ga", 0.1667, 0.6667, 0.1743], ["Ga", 0.3333, 1.0, 0.1743], ["Ga", 0.1667, 0.1667, 0.1743], ["Ga", 0.3333, 0.5, 0.1743], ["Ga", 0.5, 0.8333, 0.1743], ["Ga", 0.5, 0.3333, 0.1743], ["Ga", 0.6667, 0.6667, 0.1743], ["Ga", 0.8333, 1.0, 0.1743], ["Ga", 0.6667, 0.1667, 0.1743], ["Ga", 0.8333, 0.5, 0.1743], ["Ga", 0.0, 0.8333, 0.1743], ["Ga", 1.0, 0.3333, 0.1743], ["N", 0.0, 0.5, 0.1886], ["N", 0.1667, 0.8333, 0.1886], ["N", 0.0, 0.0, 0.1886], ["N", 0.1667, 0.3333, 0.1886], ["N", 0.3333, 0.6667, 0.1886], ["N", 0.3333, 0.1667, 0.1886], ["N", 0.5, 0.5, 0.1886], ["N", 0.6667, 0.8333, 0.1886], ["N", 0.5, 0.0, 0.1886], ["N", 0.6667, 0.3333, 0.1886], ["N", 0.8333, 0.6667, 0.1886], ["N", 0.8333, 0.1667, 0.1886], ["Ga", 0.0, 0.5, 0.2324], ["Ga", 0.1667, 0.8333, 0.2324], ["Ga", 0.0, 0.0, 0.2324], ["Ga", 0.1667, 0.3333, 0.2324], ["Ga", 0.3333, 0.6667, 0.2324], ["Ga", 0.3333, 0.1667, 0.2324], ["Ga", 0.5, 0.5, 0.2324], ["Ga", 0.6667, 0.8333, 0.2324], ["Ga", 0.5, 0.0, 0.2324], ["Ga", 0.6667, 0.3333, 0.2324], ["Ga", 0.8333, 0.6667, 0.2324], ["Ga", 0.8333, 0.1667, 0.2324], ["N", 0.1667, 0.6667, 0.2467], ["N", 0.3333, 1.0, 0.2467], ["N", 0.1667, 0.1667, 0.2467], ["N", 0.3333, 0.5, 0.2467], ["N", 0.5, 0.8333, 0.2467], ["N", 0.5, 0.3333, 0.2467], ["N", 0.6667, 0.6667, 0.2467], ["N", 0.8333, 1.0, 0.2467], ["N", 0.6667, 0.1667, 0.2467], ["N", 0.8333, 0.5, 0.2467], ["N", 0.0, 0.8333, 0.2467], ["N", 1.0, 0.3333, 0.2467], ["H", 0.3333, 1.0, 0.2695], ["H", 0.1667, 0.1667, 0.2695], ["H", 0.3333, 0.5, 0.2695], ["H", 0.5, 0.8333, 0.2695], ["H", 0.6667, 0.6667, 0.2695], ["H", 0.6667, 0.1667, 0.2695], ["H", 0.8333, 0.5, 0.2695], ["H", 0.0, 0.8333, 0.2695], ["H", 1.0, 0.3333, 0.2695], ["Sc", 0.9995, 0.4111, 0.8073], ["O", 0.2275, 0.0789, 0.8521], ["O", 0.9536, 0.4634, 0.8508], ["N", 0.3358, 0.6532, 0.6704], ["Hf", 0.7334, 0.2211, 0.7598], ["Sc", 0.9093, 0.5969, 0.7638], ["O", 0.2624, 0.6097, 0.8353], ["O", 0.283, 0.634, 0.9562], ["Sc", 0.8191, 0.9589, 0.7024], ["N", 0.3274, 0.1635, 0.6725], ["N", 0.862, 0.1945, 0.9559], ["O", 0.9734, 0.7826, 0.7842], ["O", 0.9178, 0.8843, 0.7289], ["N", 0.1871, 0.4264, 0.787], ["Hf", 0.335, 0.2553, 0.8791], ["O", 0.561, 0.2067, 0.7803], ["O", 0.6864, 0.4954, 0.7196], ["O", 0.2583, 0.0513, 0.7855], ["N", 0.1583, 0.317, 0.6709], ["Hf", 0.0082, 0.1688, 0.9334], ["O", 0.0958, 0.7716, 0.8442], ["O", 0.8243, 0.6841, 0.9596], ["O", 0.0438, 0.1001, 0.7885], ["O", 0.959, 0.2439, 0.8365], ["O", 0.8538, 0.898, 0.8396], ["O", 0.1826, 0.9422, 0.7248], ["N", 0.4553, 0.6321, 0.7725], ["Hf", 0.1451, 0.1503, 0.6932], ["N", 0.4952, 0.9888, 0.672], ["Hf", 0.0759, 0.9608, 0.7602], ["Sc", 0.946, 0.8387, 0.9313], ["O", 0.9057, 0.9878, 0.9071], ["O", 0.8249, 0.4086, 0.7846], ["N", 0.5053, 0.549, 0.9589], ["Sc", 0.796, 0.2417, 0.8643], ["O", 0.6622, 0.0262, 0.7284], ["O", 0.0024, 0.4925, 0.67], ["Hf", 0.8532, 0.3484, 0.9323], ["O", 0.4957, 0.3523, 0.8482], ["O", 0.1287, 0.8122, 0.9584], ["O", 0.0582, 0.812, 0.8994], ["O", 0.6784, 0.3558, 0.9557], ["O", 0.6516, 0.2338, 0.8355], ["Sc", 0.1736, 0.6602, 0.6936], ["Hf", 0.393, 0.7288, 0.874], ["Hf", 0.511, 0.3493, 0.6944], ["O", 0.0078, 0.0115, 0.959], ["N", 0.1733, 0.8249, 0.6714], ["Hf", 0.2672, 0.6125, 0.7601], ["O", 0.4057, 0.3386, 0.7929], ["O", 0.102, 0.6186, 0.7834], ["O", 0.2812, 0.7863, 0.9012], ["N", 0.7649, 0.5715, 0.8393], ["O", 0.6769, 0.856, 0.6692], ["O", 0.5718, 0.8235, 0.8941], ["Hf", 0.935, 0.6275, 0.8685], ["O", 0.687, 0.25, 0.9032], ["Sc", 0.9995, 0.8147, 0.6946], ["Sc", 0.8344, 0.4977, 0.6934], ["Sc", 0.6611, 0.1541, 0.6924], ["N", 0.4147, 0.4086, 0.7252], ["Sc", 0.6521, 0.5392, 0.9368], ["O", 0.9908, 0.6392, 0.7213], ["O", 0.159, 0.4607, 0.725], ["Sc", 0.1213, 0.3758, 0.8711], ["O", 0.818, 0.3196, 0.7194], ["O", 0.6686, 0.3309, 0.669], ["O", 0.4891, 0.4217, 0.9043], ["O", 0.252, 0.3356, 0.8451], ["N", 0.9902, 0.9837, 0.6724], ["Sc", 0.3973, 0.2106, 0.759], ["Hf", 0.0947, 0.2717, 0.7571], ["O", 0.9171, 0.2442, 0.7747], ["Sc", 0.8007, 0.7398, 0.8087], ["Hf", 0.5781, 0.5798, 0.7454], ["Hf", 0.5088, 0.1682, 0.9343], ["O", 0.9957, 0.5024, 0.9608], ["O", 0.1836, 0.2679, 0.9022], ["Hf", 0.58, 0.8598, 0.7641], ["O", 0.1932, 0.1681, 0.7399], ["N", 0.7597, 0.6901, 0.8971], ["Hf", 0.2426, 0.7621, 0.8162], ["O", 0.6984, 0.0276, 0.8469], ["O", 0.9511, 0.2832, 0.9002], ["Sc", 0.3704, 0.5029, 0.8125], ["O", 0.5072, 0.0224, 0.9572], ["O", 0.3666, 0.104, 0.8997], ["N", 0.3832, 0.8994, 0.8488], ["O", 0.7013, 0.5682, 0.7787], ["Sc", 0.9879, 0.3203, 0.6925], ["O", 0.2744, 0.5423, 0.895], ["O", 0.6824, 0.0521, 0.7881], ["Sc", 0.5012, 0.817, 0.6918], ["Hf", 0.5463, 0.0345, 0.8211], ["Sc", 0.3269, 0.4788, 0.9354], ["Hf", 0.3329, 0.9998, 0.6926], ["Sc", 0.2259, 0.1764, 0.8148], ["O", 0.4838, 0.4774, 0.6666], ["Hf", 0.6063, 0.5452, 0.8675], ["O", 0.7396, 0.8593, 0.7857], ["O", 0.5214, 0.6421, 0.8469], ["O", 0.3799, 0.1965, 0.9588], ["Sc", 0.6317, 0.3834, 0.8118], ["Sc", 0.8479, 0.05, 0.813], ["O", 0.4952, 0.1749, 0.7194], ["Hf", 0.24, 0.9231, 0.8758], ["O", 0.1686, 0.3252, 0.9592], ["O", 0.825, 0.166, 0.6692], ["N", 0.4086, 0.8464, 0.7879], ["O", 0.9777, 0.1631, 0.7177], ["Hf", 0.758, 0.8693, 0.8797], ["O", 0.6147, 0.7614, 0.7249], ["O", 0.962, 0.5438, 0.9078], ["Hf", 0.1404, 0.6717, 0.9343], ["O", 0.852, 0.6582, 0.6689], ["O", 0.34, 0.7562, 0.7248], ["Sc", 0.3272, 0.4827, 0.691]]}, "definitions": "The barrier for holes is the channel's valence edge less the insulator's, and that for electrons is the insulator's conduction edge less the channel's. By our own rule, the glass's valence edge passes over one filled level for every 20 anions, which in oxides usually puts it 0.2 to 0.7 eV under the highest, and with nitrogen can put it further. Its conduction edge passes over up to as many empty levels that are spread over fewer than ten atoms.", "run_times": ["r²SCAN and HSE06 on the channel's crystal (4 atoms): 11 s on 16 vCPUs (Intel Xeon).", "melt, quench and vibrations of the glass with PET-MAD, 6 runs (104 atoms): 1,824 to 4,767 s each on 4 vCPUs (AMD EPYC).", "r²SCAN relaxation of the glass in the DFT code, 6 runs (104 atoms): 201 to 849 s each on 16 vCPUs (AMD EPYC, Intel Xeon).", "levels of the glass in the DFT code, once with HSE06 and twice with dielectric-dependent PBE0, 6 runs (104 atoms): 426 to 971 s each on 16 vCPUs (AMD EPYC, Intel Xeon).", "melt and quench of the insulator on the channel with PET-MAD, 10 runs (285 atoms): 771 to 1,840 s each on 16 vCPUs (AMD EPYC, Intel Xeon).", "r²SCAN relaxation of the stack in the DFT code, 10 runs (375 atoms): 482 to 1,210 s each on 16 vCPUs (AMD EPYC, Intel Xeon)."]}